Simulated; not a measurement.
{"material": "amorphous SiO₂/largely crystalline HfO₂ with an oxide layer of 50% Ca and 50% La", "family": "dipole layers between amorphous silica and largely crystalline hafnia", "design": {"dopant": "Ca", "codopant": "La", "share": 50}, "added_cations_1e14_per_cm2": {"Ca": 3.63, "La": 3.63}, "method": "Learned potentials made this structure. NEP89 quenched the two films, and PET-MAD relaxed them, and then, with every mass set to 25 u, melted the middle of the stack at 5000 K, held it at 3200 K for 4.5 ps, cooled it to 1400 K in 9 ps and then to 100 K, and relaxed it. r²SCAN at 500 eV (PAW, Γ point, dipole correction) then relaxed it for up to 12 steps, towards 0.12 eV/Å. Atoms tagged 0 stayed where the potentials put them, and those tagged 2 moved as one body. The undoped stacks' and crystalline oxides' values were calculated beforehand in the DFT code, with the same PAW files. A threshold shift is the vacuum step of a blank, which is the same stack with a layer of HfO₂, less this stack's.", "check_against_measurements": "This method missed its check: for six elements, differences between mean shifts were 0.32 V off, where 0.25 was allowed and predicting no change gives 0.44. That supports a large change's direction, and not its size. The other quantities are unchecked. No measured shift was compared for Ca.", "limits": "There is no silicon channel, gate metal or fixed charge, and the layer was put at the interface by hand. The potentials have no explicit long-range electrostatics. PET-MAD's energies favour large dipoles more than r²SCAN's do, so it probably exaggerates differences between layers. The slab's free faces can set its gap. The melt's height is fixed by an assumed volume for each oxide, which the added thickness mostly repeats.", "note": "This is one small glass. Its step scatters from glass to glass by 0.6 to 1.2 V, depending on the layer, so only the mean of many is a prediction. A state's shares are as the DFT code divides it among the atoms, and another division would give other shares.", "zero_of_the_shifts": "The blank only adds HfO₂ to HfO₂, which should shift nothing, yet its vacuum step lies 0.26 ± 0.05 V from that of the stack with no layer, for an unknown cause. So the zero of these shifts is unsure by about that much, and those from the blank were mostly more negative than the measured ones.", "threshold_shift_of_all_cells_V": {"mean": -0.722, "standard_error": 0.076, "cells": 127, "mean_from_the_stack_with_no_layer": -0.454}, "r2SCAN": {"vacuum_step_hafnia_less_silica_eV": -0.341, "slab_gap_eV": 4.304, "highest_filled_state_shares": {"O": 0.95, "Si": 0.0, "Hf": 0.05, "La": 0.0, "Ca": 0.0}, "lowest_empty_state_shares": {"O": 0.61, "Si": 0.16, "Hf": 0.04, "La": 0.16, "Ca": 0.03}, "threshold_shift_V": -0.666, "largest_force_left_eV_per_angstrom": 1.017, "dopants": {"Ca": {"effective_coordination_number": 4.99, "oxygen_bond_angstrom": 2.395, "share_of_its_oxygens_on_Si": 0.41, "share_of_its_oxygens_on_Hf": 0.47}, "La": {"effective_coordination_number": 5.07, "oxygen_bond_angstrom": 2.412, "share_of_its_oxygens_on_Si": 0.42, "share_of_its_oxygens_on_Hf": 0.58}}, "Si_O_Si_bridges": 44, "oxygens_on_one_Si": 8, "O_O_bonds": 0}, "structure_from_the_learned_potentials": {"cell_angstrom": [10.5, 10.5, 29.0], "elements": "O Si O Si O O O O O O Si O Si O O O O Si O Si O O O Si O O Si O O O O Si Si Si O O Si O Si O O O O O O O Si Si Si O Si O Si Si O Si O O O O Si O Si Si O O O O O O Si O O Hf O O Hf Hf Hf Hf O Hf O O Hf O Hf Hf Hf Hf O Hf O O O Hf O O Hf Hf O O O O O O O O O O O Hf Hf O O O O O Hf O Hf Hf O Hf Hf O O O Hf O O O O O O O Hf O O O O O O O O O La La Ca Ca La O O O Ca O O O Ca O O La", "tags": "011100111010010010100100011001100000111000110001110100000111101111111011211212222112122221111221122112222122121211212221211211122221121111121211111111111111111111", "positions_angstrom": [[3.092, 1.121, 7.565], [9.306, 10.035, 10.407], [4.957, 6.442, 9.994], [5.499, 7.984, 10.341], [2.183, 6.984, 5.774], [3.866, 6.94, 7.814], [1.847, 2.407, 9.382], [9.642, 8.651, 9.434], [7.75, 0.821, 12.936], [9.058, 6.115, 8.483], [2.788, 9.563, 10.75], [5.565, 9.463, 7.407], [1.804, 0.98, 8.53], [0.252, 6.405, 10.541], [3.583, 2.873, 5.751], [0.832, 9.074, 6.412], [9.373, 1.106, 9.74], [8.568, 6.41, 6.973], [1.969, 10.159, 9.457], [7.041, 9.083, 7.968], [3.903, 4.361, 8.048], [9.522, 5.276, 12.516], [1.005, 6.893, 8.085], [4.42, 4.039, 6.534], [9.868, 6.897, 6.083], [5.935, 7.817, 11.884], [8.666, 1.884, 13.773], [9.535, 0.22, 5.404], [8.294, 2.97, 8.034], [3.53, 2.89, 11.378], [4.26, 9.025, 10.242], [8.001, 0.454, 5.937], [0.483, 0.132, 6.139], [3.167, 1.306, 5.96], [6.786, 10.088, 5.199], [8.024, 4.979, 6.35], [3.877, 1.527, 12.263], [6.977, 5.387, 12.096], [8.241, 4.386, 12.027], [7.524, 7.674, 7.214], [7.779, 2.079, 5.758], [0.487, 0.898, 7.586], [6.696, 8.432, 9.398], [1.038, 3.925, 11.344], [7.997, 10.326, 7.466], [5.934, 3.531, 6.74], [3.774, 6.914, 6.17], [8.385, 2.423, 9.598], [2.342, 3.524, 10.444], [10.236, 9.969, 11.673], [7.532, 3.424, 6.682], [7.472, 7.254, 14.029], [3.947, 5.738, 8.921], [5.308, 9.598, 5.81], [4.627, 8.132, 5.458], [0.841, 7.464, 6.562], [4.285, 0.281, 5.392], [6.993, 1.94, 10.342], [5.367, 0.88, 11.983], [7.698, 10.035, 10.843], [6.92, 0.798, 11.511], [4.343, 5.45, 5.706], [10.223, 7.086, 9.18], [6.385, 6.658, 13.014], [8.683, 3.721, 10.594], [1.453, 5.855, 12.991], [4.947, 6.267, 13.654], [2.874, 5.087, 10.055], [8.335, 1.52, 15.331], [1.712, 0.873, 5.327], [0.484, 5.415, 11.804], [0.011, 1.423, 19.969], [3.734, 3.142, 21.794], [6.532, 4.7, 18.355], [2.603, 10.292, 18.032], [8.935, 8.389, 23.749], [10.12, 2.12, 16.183], [10.231, 3.138, 23.377], [2.32, 8.39, 22.276], [4.983, 3.138, 23.378], [6.455, 10.138, 21.986], [6.51, 8.498, 18.453], [5.922, 0.836, 16.347], [8.984, 6.637, 21.791], [9.261, 10.237, 19.506], [8.934, 1.391, 23.748], [10.231, 6.637, 23.376], [10.233, 10.137, 23.378], [7.568, 1.388, 22.273], [1.053, 4.963, 17.238], [2.433, 8.399, 20.21], [3.771, 3.375, 19.67], [4.844, 5.201, 19.39], [8.983, 10.137, 21.791], [3.686, 8.391, 23.752], [6.695, 1.343, 18.087], [10.435, 4.0, 15.58], [3.685, 4.895, 23.753], [2.319, 4.891, 22.277], [3.319, 6.616, 19.639], [1.516, 1.57, 16.056], [0.876, 4.888, 23.799], [3.685, 1.391, 23.751], [8.935, 4.89, 23.75], [1.206, 6.64, 21.988], [2.166, 8.432, 11.673], [8.985, 3.138, 21.79], [6.128, 8.387, 23.797], [10.141, 8.39, 19.172], [6.457, 3.138, 21.988], [5.504, 10.441, 19.014], [4.983, 10.137, 23.378], [1.428, 1.469, 18.469], [7.515, 6.646, 18.335], [6.127, 1.388, 23.8], [2.606, 3.123, 18.129], [1.206, 3.138, 21.99], [1.206, 10.14, 21.989], [7.57, 4.888, 22.273], [7.76, 8.51, 20.165], [2.318, 1.39, 22.277], [9.104, 6.714, 19.619], [7.864, 10.014, 17.904], [7.568, 8.389, 22.274], [3.701, 9.923, 19.676], [2.448, 4.86, 20.227], [2.846, 1.38, 20.103], [3.734, 10.14, 21.793], [4.982, 6.638, 23.377], [6.455, 6.638, 21.986], [3.735, 6.641, 21.793], [5.478, 2.813, 18.759], [2.463, 4.929, 15.786], [0.877, 8.389, 23.801], [4.706, 8.052, 19.172], [10.233, 5.097, 19.296], [9.258, 3.223, 19.606], [7.9, 1.364, 19.976], [10.424, 6.489, 16.795], [0.877, 1.388, 23.801], [2.53, 9.112, 15.204], [6.127, 4.887, 23.799], [7.81, 4.762, 20.145], [10.28, 0.385, 17.675], [3.494, 1.8, 13.79], [5.775, 5.152, 16.656], [0.91, 9.836, 13.607], [7.585, 9.526, 15.32], [0.822, 8.578, 17.087], [9.556, 6.396, 14.78], [4.174, 6.486, 15.965], [5.954, 8.4, 16.53], [9.828, 8.856, 15.018], [2.435, 6.53, 17.884], [1.773, 3.512, 14.251], [10.286, 1.746, 13.831], [2.869, 0.363, 11.744], [0.09, 3.042, 17.956], [3.342, 6.609, 12.115], [7.947, 3.113, 17.971], [8.086, 3.296, 13.212], [3.678, 0.425, 15.881]]}, "structure_after_r2SCAN": {"cell_angstrom": [10.5, 10.5, 29.0], "elements": "O Si O Si O O O O O O Si O Si O O O O Si O Si O O O Si O O Si O O O O Si Si Si O O Si O Si O O O O O O O Si Si Si O Si O Si Si O Si O O O O Si O Si Si O O O O O O Si O O Hf O O Hf Hf Hf Hf O Hf O O Hf O Hf Hf Hf Hf O Hf O O O Hf O O Hf Hf O O O O O O O O O O O Hf Hf O O O O O Hf O Hf Hf O Hf Hf O O O Hf O O O O O O O Hf O O O O O O O O O La La Ca Ca La O O O Ca O O O Ca O O La", "tags": "011100111010010010100100011001100000111000110001110100000111101111111011211212222112122221111221122112222122121211212221211211122221121111121211111111111111111111", "positions_angstrom": [[3.092, 1.121, 7.565], [9.401, 10.011, 10.354], [5.05, 6.392, 9.903], [5.492, 7.93, 10.284], [2.183, 6.984, 5.774], [3.866, 6.94, 7.814], [1.781, 2.424, 9.339], [9.71, 8.621, 9.419], [7.789, 0.796, 12.91], [9.058, 6.115, 8.483], [2.826, 9.58, 10.698], [5.565, 9.463, 7.407], [1.804, 0.98, 8.53], [0.266, 6.362, 10.55], [3.583, 2.873, 5.751], [0.832, 9.074, 6.412], [9.464, 1.05, 9.652], [8.568, 6.41, 6.973], [1.982, 10.153, 9.423], [7.041, 9.083, 7.968], [3.903, 4.361, 8.048], [9.706, 5.123, 12.535], [1.005, 6.893, 8.085], [4.42, 4.039, 6.534], [9.868, 6.897, 6.083], [5.978, 7.792, 11.82], [8.694, 1.899, 13.726], [9.535, 0.22, 5.404], [8.294, 2.97, 8.034], [3.735, 2.857, 10.987], [4.262, 8.976, 10.19], [8.001, 0.454, 5.937], [0.483, 0.132, 6.139], [3.167, 1.306, 5.96], [6.786, 10.088, 5.199], [8.024, 4.979, 6.35], [4.067, 1.583, 11.964], [7.199, 5.349, 11.743], [8.434, 4.322, 11.912], [7.524, 7.674, 7.214], [7.779, 2.079, 5.758], [0.487, 0.898, 7.586], [6.707, 8.453, 9.396], [1.266, 3.93, 11.408], [7.997, 10.326, 7.466], [5.934, 3.531, 6.74], [3.774, 6.914, 6.17], [8.524, 2.391, 9.555], [2.42, 3.554, 10.324], [10.284, 10.013, 11.64], [7.532, 3.424, 6.682], [7.819, 7.116, 13.623], [3.947, 5.738, 8.921], [5.308, 9.598, 5.81], [4.627, 8.132, 5.458], [0.841, 7.464, 6.562], [4.285, 0.281, 5.392], [7.146, 1.961, 10.332], [5.465, 0.756, 11.743], [7.808, 10.003, 10.795], [7.042, 0.767, 11.432], [4.343, 5.45, 5.706], [10.248, 7.048, 9.191], [6.617, 6.542, 12.735], [8.967, 3.639, 10.525], [1.553, 5.921, 13.016], [5.293, 6.084, 13.531], [2.81, 5.132, 9.953], [8.511, 1.553, 15.314], [1.712, 0.873, 5.327], [0.646, 5.423, 11.824], [0.813, 1.198, 19.49], [4.563, 2.922, 21.206], [7.46, 4.453, 17.792], [3.254, 10.04, 17.463], [9.763, 8.168, 23.16], [10.483, 2.132, 15.93], [11.06, 2.917, 22.789], [3.149, 8.169, 21.688], [5.812, 2.918, 22.79], [7.284, 9.918, 21.398], [7.248, 8.306, 17.988], [6.295, 0.467, 15.866], [9.812, 6.416, 21.203], [9.965, 10.085, 18.996], [9.763, 1.17, 23.16], [11.06, 6.417, 22.788], [11.061, 9.916, 22.789], [8.397, 1.167, 21.685], [1.655, 4.888, 16.942], [3.208, 8.19, 19.633], [4.619, 3.07, 19.002], [5.545, 5.05, 18.264], [9.812, 9.916, 21.203], [4.514, 8.17, 23.164], [7.428, 1.091, 17.376], [10.874, 4.064, 15.406], [4.514, 4.674, 23.165], [3.148, 4.67, 21.689], [4.109, 6.425, 19.092], [1.884, 1.454, 15.487], [1.704, 4.668, 23.211], [4.514, 1.171, 23.163], [9.763, 4.669, 23.161], [2.035, 6.419, 21.4], [2.139, 8.503, 11.618], [9.814, 2.918, 21.202], [6.957, 8.167, 23.209], [10.993, 8.343, 18.691], [7.285, 2.917, 21.4], [6.256, 10.266, 18.466], [5.811, 9.917, 22.79], [2.145, 1.234, 17.923], [8.24, 6.454, 17.836], [6.956, 1.167, 23.211], [3.644, 2.569, 17.407], [2.034, 2.918, 21.401], [2.035, 9.92, 21.4], [8.398, 4.667, 21.685], [8.602, 8.316, 19.574], [3.147, 1.169, 21.689], [9.999, 6.605, 18.876], [8.52, 9.796, 17.3], [8.397, 8.168, 21.686], [4.454, 9.726, 19.1], [3.355, 4.58, 19.578], [3.614, 1.169, 19.537], [4.563, 9.919, 21.205], [5.811, 6.417, 22.789], [7.284, 6.417, 21.398], [4.563, 6.42, 21.205], [6.426, 2.642, 18.243], [3.038, 4.762, 15.492], [1.705, 8.168, 23.213], [5.503, 7.864, 18.791], [11.097, 4.899, 18.973], [10.115, 3.01, 19.158], [8.654, 1.171, 19.43], [10.847, 6.396, 16.856], [1.705, 1.167, 23.213], [2.974, 9.023, 14.592], [6.956, 4.666, 23.211], [8.619, 4.5, 19.552], [10.839, 0.372, 17.191], [3.91, 2.072, 13.474], [7.212, 4.713, 15.868], [1.043, 9.858, 13.503], [7.933, 9.248, 14.786], [1.594, 8.362, 16.686], [9.642, 6.121, 14.858], [5.142, 5.794, 15.866], [6.601, 7.946, 16.132], [10.143, 8.593, 14.796], [3.057, 6.472, 17.423], [2.117, 3.536, 13.941], [10.316, 1.789, 13.731], [2.974, 0.407, 11.66], [1.051, 2.948, 17.586], [3.377, 7.165, 12.9], [8.959, 2.848, 17.417], [8.088, 3.264, 13.095], [4.097, 0.466, 15.298]]}, "run_times": ["melt and quench of 2 cells with the learned potential PET-MAD, 64 runs (162 atoms): 2,109 to 5,651 s each on 4 vCPUs (AMD EPYC, Intel Xeon).", "r²SCAN relaxation, 128 runs (162 atoms): 99 to 1,797 s each on 16 vCPUs (AMD EPYC, Intel Xeon).", "HSE06 single point, 4 runs (162 atoms): 420 to 709 s each on 16 vCPUs (AMD EPYC)."]}